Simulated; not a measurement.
{"formula": "NiRe2O8·4H2O", "space_group": "P-1", "property": "Bader charges", "method": {"name": "r²SCAN+U+rVV10 (U = 2.4 eV on Ni), with Bader's analysis of the density", "program": "our DFT code", "known_error": "In our tests on over 100 crystals, our DFT code's and VASP's mean charges of an element differed by 0.01 e in the median, and by about 0.3 e at most, in perchlorates, where our DFT code's match a calculation with all the electrons."}, "notes": ["Sites are numbered by element in the order of the structure's list, and are given only where an element's atoms differ by 0.05 e or more.", "A Bader charge is not an oxidation state: in a salt it's usually smaller, and in an alloy it also counts how the atoms share the space.", "Our own script averages the atoms' charges, and gives any maximum of the density on a bond between two like atoms of a non-metal or metalloid to those atoms.", "The values leave out spin–orbit coupling.", "The remaining notes are on the crystal's structure and ground state.", "In our tests on oxides of divalent Mn or Ni, the gap in r²SCAN with a U was mostly too narrow, by up to 1.8 eV.", "r²SCAN+U+rVV10 can choose the wrong magnetic order, or give one to a crystal that really has none."], "caution": "The crystal's structure or ground state is in some doubt; see the notes after the results.", "values": {"mean_charges_e": {"Ni": 1.44, "Re": 2.96, "O": -1.04, "H": 0.64}, "charges_of_unlike_sites_e": {"O1": -1.23, "O2": -1.22, "O3": -0.96, "O4": -0.97, "O5": -0.93, "O6": -0.93}, "mean_basin_volumes_Å3": {"Ni": 8.7, "Re": 11.1, "O": 16.8, "H": 1.8}}, "structure": {"cell": {"a": 6.807, "b": 6.289, "c": 6.89, "alpha": 66.06, "beta": 70.04, "gamma": 72.07}, "sites": [["Ni", "1a", 0, 0, 0], ["Re", "2i", 0.4269, 0.6727, 0.7108], ["O", "2i", 0.0188, 0.3341, 0.7822], ["O", "2i", 0.1225, 0.0837, 0.1849], ["O", "2i", 0.2984, 0.8993, 0.8197], ["O", "2i", 0.3031, 0.3191, 0.3863], ["O", "2i", 0.3263, 0.7186, 0.496], ["O", "2i", 0.386, 0.4047, 0.9112], ["H", "2i", 0.1259, 0.3303, 0.6459], ["H", "2i", 0.104, 0.5457, 0.2598], ["H", "2i", 0.1951, -0.0433, 0.2915], ["H", "2i", 0.2198, 0.1928, 0.0925]], "relaxed_in": "r²SCAN+U+rVV10 (U = 2.4 eV on Ni)", "starting_structure": "a measured one from the Crystallography Open Database"}, "ground_state": {"method": "r²SCAN+U+rVV10", "program": "our DFT code", "energy_above_hull_meV_per_atom": 0, "magnetic_order": "ferromagnetic", "kind_of_order_is_decided_in_this_method": false}, "notes_on_the_results": {"notes": ["The remaining notes are on the crystal's structure and ground state.", "Its volume ends 8% smaller and its cell's b ends 7% shorter than in the measured structure from which it began. The calculation leaves out thermal and zero-point expansion.", "The magnetic order is undecided, since the lowest states are too close to rank with confidence.", "The gap depends on the order: in r²SCAN+U+rVV10 and on the same k-points, another state, with opposed spins and no net moment, has a gap that is 0.10 eV wider."]}, "run_times": {"this_property": ["Our DFT code, r²SCAN+U+rVV10 single point with Bader charges (23 atoms, 180 k-points, spin-polarised): 70 s on 16 vCPUs (AMD EPYC)."]}}